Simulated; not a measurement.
{"formula": "MgZnSe2", "space_group": "I-42d", "property": "infrared spectrum", "method": {"name": "r²SCAN+rVV10, from the harmonic vibrations at Γ and the Born charges, with the response to a field in r²SCAN", "program": "dft", "known_error": "In our tests of r²SCAN on 200 measured infrared and Raman lines of 41 crystals, half of the frequencies were within 1.6% and nine in ten within 7%, soft ones worst, but no intensity was compared with a measurement."}, "notes": ["By symmetry, the optical modes are A1 + 3B1, seen in Raman spectra alone; 3B2 + 6E, seen in both Raman and infrared spectra; and 2A2, seen in neither.", "Only a few kinds of bond are examined in naming a mode's motion, so it may also stretch others.", "The lines are at their harmonic, transverse frequencies. Stability away from Γ wasn't calculated. Intensities are areas, averaged over directions and for a mole of the formula as it's written. A relative one has the largest as 100, and is null where symmetry forbids the line. Brackets give the direction of the field that is absorbed. Only the main shares of the kinetic energy are given.", "The remaining notes are on the crystal's structure and ground state.", "The gap in r²SCAN+rVV10 is typically 20 to 30% too narrow, by our tests."], "structure": {"cell": {"a": 5.8, "c": 11.514}, "sites": [["Mg", "4a", 0, 0, 0], ["Zn", "4b", 0, 0, 0.5], ["Se", "8d", 0.2657, 0.25, 0.125]], "relaxed_in": "r²SCAN+rVV10", "starting_structure": "a calculated one from the Alexandria database"}, "values": {"infrared_active_lines": 9, "strongest_line_cm-1": 288, "its_intensity_km_per_mol": 419, "total_intensity_km_per_mol": 915, "highest_polar_longitudinal_frequency_cm-1": 329, "lines": [{"frequency_cm-1": 74, "symmetry": "E (⊥ c)", "relative_intensity": 0, "raman_active": true, "kinetic_energy": "Se 51%, Zn 40%"}, {"frequency_cm-1": 91, "symmetry": "B2 (∥ c)", "relative_intensity": 0, "raman_active": true, "kinetic_energy": "Se 51%, Zn 32%, Mg 17%"}, {"frequency_cm-1": 93, "symmetry": "B1", "relative_intensity": null, "raman_active": true, "kinetic_energy": "Se 46%, Zn 42%"}, {"frequency_cm-1": 99, "symmetry": "E (⊥ c)", "relative_intensity": 0, "raman_active": true, "kinetic_energy": "Se 64%, Zn 23%"}, {"frequency_cm-1": 169, "symmetry": "A2", "relative_intensity": null, "raman_active": false, "kinetic_energy": "Se 100%"}, {"frequency_cm-1": 173, "symmetry": "A1", "relative_intensity": null, "raman_active": true, "kinetic_energy": "Se 100%"}, {"frequency_cm-1": 187, "symmetry": "A2", "relative_intensity": null, "raman_active": false, "kinetic_energy": "Se 100%", "motion": "stretches Zn–Se"}, {"frequency_cm-1": 193, "symmetry": "E (⊥ c)", "relative_intensity": 25, "raman_active": true, "kinetic_energy": "Zn 70%, Se 28%", "motion": "stretches Zn–Se"}, {"frequency_cm-1": 205, "symmetry": "E (⊥ c)", "relative_intensity": 22, "raman_active": true, "kinetic_energy": "Se 59%, Zn 40%", "motion": "stretches Zn–Se"}, {"frequency_cm-1": 209, "symmetry": "B1", "relative_intensity": null, "raman_active": true, "kinetic_energy": "Zn 56%, Se 43%", "motion": "stretches Zn–Se"}, {"frequency_cm-1": 210, "symmetry": "B2 (∥ c)", "relative_intensity": 29, "raman_active": true, "kinetic_energy": "Se 58%, Zn 42%", "motion": "stretches Zn–Se"}, {"frequency_cm-1": 279, "symmetry": "B2 (∥ c)", "relative_intensity": 40, "raman_active": true, "kinetic_energy": "Mg 73%, Se 27%", "motion": "stretches Mg–Se"}, {"frequency_cm-1": 285, "symmetry": "E (⊥ c)", "relative_intensity": 2, "raman_active": true, "kinetic_energy": "Mg 83%, Se 17%", "motion": "stretches Mg–Se"}, {"frequency_cm-1": 288, "symmetry": "E (⊥ c)", "relative_intensity": 100, "raman_active": true, "kinetic_energy": "Mg 82%, Se 18%", "motion": "stretches Mg–Se"}, {"frequency_cm-1": 300, "symmetry": "B1", "relative_intensity": null, "raman_active": true, "kinetic_energy": "Mg 86%", "motion": "stretches Mg–Se"}]}, "ground_state": {"method": "r²SCAN+rVV10", "program": "dft", "energy_above_hull_meV_per_atom": 25, "magnetic_order": "none"}, "notes_on_the_results": {"notes": ["The Born charges, as means over directions and each element's atoms, are 1.91 for Mg, 2.02 for Zn and −1.97 for Se."]}, "run_times": {"this_property": ["r²SCAN+rVV10 finite-difference Γ-point phonons with their ground state (8 atoms, 75 k-points): 30 s on 16 vCPUs (AMD EPYC).", "r²SCAN DFPT permittivity and Born charges with their ground state (8 atoms, 75 k-points, further k-points of its own for the field's response): 34 s on 4 vCPUs (AMD EPYC).", "Together these used 10 vCPU-minutes."]}}